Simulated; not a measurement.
{"formula": "ZrFe2", "space_group": "Fd-3m", "property": "relaxed structure and ground state", "method": {"name": "r²SCAN+rVV10", "program": "dft", "in_general": "The crystal is relaxed with density functional theory in a plane-wave PAW code, using r²SCAN+rVV10, with spin. That is r²SCAN, a meta-GGA functional, with the nonlocal rVV10 term for dispersion forces. DFT starts from a learned potential's guess (PET-MAD or PET-OMat) where that lies near the starting structure, and from the starting structure too where the guess goes far. A few collinear magnetic orders are tried wherever a moment survives, and the relaxation keeps the starting symmetry unless such an order lowers it. All this is at 0 K, for perfectly ordered crystals, without zero-point energy, spin–orbit coupling or a Hubbard U.", "caveats": ["In our tests, without rVV10, r²SCAN made most magnetic metals' net moments too large, a few by over half. A weak moment can be several times too large, and even a large one may not be real.", "r²SCAN puts the magnetic metals Cr, Fe and Co too low in energy beside many of their compounds, so one that has been made can seem unstable, most of all where that element is among its competing phases. In our tests, the formation energies of CoSb, Co₂P, Zr₂Co, HfCo₂, FeGe, FeSi and Cr₃Si lay about 0.1 to 0.2 eV per atom above measured ones, but those of Pt's alloys with Cr or Fe (CrPt₃, FePt, FePt₃ and Fe₃Pt) lay about as far below."]}, "notes": ["r²SCAN puts the magnetic metals Cr, Fe and Co too low in energy beside many of their compounds, so one that has been made can seem unstable, most of all where that element is among its competing phases. In our tests, the formation energies of CoSb, Co₂P, Zr₂Co, HfCo₂, FeGe, FeSi and Cr₃Si lay about 0.1 to 0.2 eV per atom above measured ones, but those of Pt's alloys with Cr or Fe (CrPt₃, FePt, FePt₃ and Fe₃Pt) lay about as far below.", "In our tests, without rVV10, r²SCAN made most magnetic metals' net moments too large, a few by over half. A weak moment can be several times too large, and even a large one may not be real."], "values": {"volume_Å3_per_atom": 14.75, "density_g_per_cm3": 7.61, "formation_energy_eV_per_atom": -0.203, "cohesive_energy_eV_per_atom": 5.48, "band_gap_eV": 0.0, "magnetic_order": "ferrimagnetic", "net_spin_moment_μB_per_formula_unit": 3.53, "largest_atomic_spin_moment_μB": 2.48}, "structure": {"origin_choice": 2, "cell": {"a": 7.075}, "sites": [["Zr", "8a", 0.125, 0.125, 0.125], ["Fe", "16d", 0.5, 0.5, 0.5]], "relaxed_in": "r²SCAN+rVV10", "starting_structure": "a measured one from the Crystallography Open Database", "before_relaxation": {"space_group": "Fd-3m", "origin_choice": 2, "cell": {"a": 7.087}, "sites": [["Zr", "8a", 0.125, 0.125, 0.125], ["Fe", "16d", 0.5, 0.5, 0.5]]}}, "measured": ["Measured at an unlisted temperature: a = 7.087 Å (Brückner et al., Physica Status Solidi 23, 475, 1967; COD 1523305). The relaxed volume is 0.5% smaller."], "notes_on_the_results": {"notes": ["Relaxed ZrFe₂: space group Fd-3m, 6 atoms in the primitive cell, 14.75 Å³ per atom, 7.61 g/cm³", "Neighbours: Zr has 12 Fe at 2.93 Å and 4 Zr at 3.06 Å. Fe has 6 Fe at 2.50 Å and 6 Zr at 2.93 Å [icosahedron].", "Formation energy: −0.203 eV per atom, from ω-Zr (space group P6/mmm, lower in r²SCAN+rVV10 than its usual form) and ferromagnetic bcc Fe (space group Im-3m).", "Magnetism: ferrimagnetic, with a net moment of 3.53 μB per formula unit (μ₀M = 0.930 T). The moments within atomic spheres, whose radii are about 0.4 of each atom's shortest bond and so grow with it, are Zr −0.71, Fe 2.48 μB.", "This is the lowest state found from seven collinear starts. On the structure relaxed from parallel spins, rougher runs with fewer k-points give the states these energies in meV per Fe, by the share of Fe–Fe pairs that are opposed: parallel on Fe with Zr opposed, 0; 1/4 at 2.50 Å and half at 4.33 Å, +153; 1/3 at 2.50 Å and 2/3 at 4.33 Å, +242; 2/3 at 2.50 Å and 2/3 at 4.33 Å, +389. With each relaxed and with the full k-points, the best other state whose large spins aren't parallel lies 150 meV per Fe higher. The list leaves out further states, from +390 up.", "Band gap (r²SCAN+rVV10): none, so it is a metal. The density of states at the Fermi level, averaged over about 0.1 eV, is 0.59 per eV per atom. Its spin polarisation is 10%, in favour of the majority spin."]}, "run_times": {"this_calculation": ["r²SCAN+rVV10 single point, 2 runs (6 atoms, spin-polarised): 19 s (7×7×7 k-mesh, light settings) and 24 s (5×5×5 k-mesh) on 4 vCPUs (AMD EPYC).", "r²SCAN+rVV10 relaxation (6 atoms, 432 k-points, spin-polarised, 6 steps): 21 s on 4 vCPUs (AMD EPYC).", "r²SCAN+rVV10 relaxation, 3 runs (12 atoms, spin-polarised): from 12 s (256 k-points, 5 steps) to 32 s (216 k-points, 8 steps) on 16 vCPUs, summing to 66 s.", "r²SCAN+rVV10 single point, 8 runs: from 6 s (6 atoms, 7×7×7 k-mesh, light settings) to 45 s (12 atoms, 216 k-points, spin-polarised, light settings) on 4 vCPUs (AMD EPYC), summing to 2.8 min.", "r²SCAN+rVV10 single point, 2 runs (12 atoms, spin-polarised): 7 s (256 k-points, light settings) and 10 s (500 k-points) on 16 vCPUs (AMD EPYC).", "r²SCAN+rVV10 single point with band energies (6 atoms, 1,024 k-points, bands at 96 k-points, spin-polarised): 6 s on 16 vCPUs (AMD EPYC).", "Together these used 39 vCPU-minutes."]}}